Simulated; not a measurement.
{"formula": "YO(NO3)", "space_group": "Aem2", "property": "refractive index and optical absorption", "method": {"name": "r²SCAN+rVV10 by independent particles, moved to HSE06's gap, without excitons, local fields, phonons or spin–orbit coupling", "program": "dft", "known_error": "In our tests on 54 crystals with direct gaps over 1.2 eV, it missed the refractive index measured below the gap by 3% on average, while Abbe numbers were about a quarter too high, and absorption near the edge was often only half the measured."}, "notes": ["Local fields would lower the index and the absorption most for light polarised perpendicular to its layers. In our tests on four layered semiconductors, that index less the one within the layers was 0.2 to 0.6 too high, so a large birefringence may be half the real one, and a small one many times too small or of the wrong sign.", "Coordinates of k are in the reciprocal axes of the conventional cell.", "The remaining notes are on the crystal's structure and ground state.", "The gap in r²SCAN+rVV10 is typically 20 to 30% too narrow, by our tests."], "structure": {"cell": {"a": 9.506, "b": 5.438, "c": 5.556}, "sites": [["Y", "4c", 0.119, 0.25, 0], ["N", "4c", 0.3471, 0.25, 0.3724], ["O", "4a", 0, 0, 0.2408], ["O", "4c", 0.452, 0.25, 0.489], ["O", "8d", 0.2851, 0.0518, 0.3019]], "relaxed_in": "r²SCAN+rVV10", "starting_structure": "a calculated one from the Alexandria database"}, "values": {"refractive_index_at_long_wavelengths": 1.8, "electronic_permittivity": 3.24, "refractive_index_at_589_nm": 1.83, "refractive_index_at_589_nm_by_polarisation": {"along a": 1.85, "along b": 1.88, "along c": 1.76}, "birefringence_at_long_wavelengths": 0.113, "birefringence_at_589_nm": 0.122, "abbe_number": 41, "onset_of_direct_absorption_at_1_per_μm_eV": 5.18, "onset_above_band_gap_eV": 0.53, "onset_of_direct_absorption_at_10_per_μm_eV": 6.23, "direct_absorption_at_589_nm_per_μm": 0, "efficiency_of_an_ideal_solar_cell_0.5_μm_thick_by_direct_absorption_percent": 0.0}, "ground_state": {"method": "r²SCAN+rVV10", "program": "dft", "energy_above_hull_meV_per_atom": 34, "magnetic_order": "none"}, "notes_on_the_results": {"notes": ["Every transition is moved up by 1.42 eV, which makes the least direct gap 4.86 eV, as in HSE06. The band gap in HSE06 is 4.65 eV, and without phonons nothing is absorbed between the two.", "The transition across r²SCAN+rVV10's least direct gap, at the zone-boundary point k = (0, 0, 1), is forbidden or nearly so: its Kane energy 2|p|²/m is under 0.01 eV. The first transition at that point whose mean Kane energy is 1 eV or more lies 1.78 eV higher.", "Direct absorption that is under 1 per μm, but can still matter in a thick piece, begins at the least direct gap of 4.86 eV.", "Some polarisation reaches 1 per μm at 5.01 eV, and at 5.27 eV all of them do, a spread of 0.26 eV. By axis, it is first reached at 5.27 eV along a, 5.01 eV along b and 5.23 eV along c.", "Up to 12 eV, the mean ε₂, smoothed by 0.1 eV, has peaks of 4.2 at 6.9 eV, 2.2 at 8.7 eV, 3.9 at 10.1 eV and 3.2 at 11.8 eV.", "The mean indices, the absorption, its onsets and the efficiency are from n and k averaged over the three principal polarisations, whose permittivities are the eigenvalues of the complex tensor. The electronic permittivity is the mean of those eigenvalues in the static limit, and so needn't be the mean index squared.", "The onsets share the error of HSE06's gap. In our tests on crystals other than halides to which it gave 4 to 6 eV, HSE06 missed 14 measured band gaps by 0.4 eV on average, nearly always too narrow, and 28 edges of absorption by as much, either way.", "The remaining notes are on the crystal's structure and ground state.", "The crystal lies 34 meV per atom above another structure of this formula, one from Alexandria in space group Pcca."]}, "run_times": {"this_property": ["HSE06 single point with band energies (12 atoms, 36 k-points, bands at 5 k-points): 15 s on 16 vCPUs (AMD EPYC).", "r²SCAN+rVV10 single point with independent-particle optics (12 atoms, 100 k-points, 50-point k-mesh for the optics, 84 bands, k·p interpolation between the k-points): 36 s on 4 vCPUs (AMD EPYC).", "r²SCAN+rVV10 single point with independent-particle optics (12 atoms, 100 k-points, 1 k-point for the optics, 29 empty bands): 17 s on 4 vCPUs (AMD EPYC).", "Together these used 7.5 vCPU-minutes."]}}